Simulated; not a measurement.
{"formula": "VCrFeGe", "space_group": "F-43m", "property": "orbital make-up of the electronic states", "method": {"name": "r²SCAN, with Löwdin's projections of the states", "program": "our DFT code", "known_error": "In our tests on 61 crystals, our DFT code and VASP agreed within 0.05 eV on a centre and 1 point on a share nine times in ten, but another choice of orbitals often changes a share by 10 to 60% of itself, and typically moves a centre by 0.1 eV, or by 0.3 for an early metal's d and 0.7 for a metal's p."}, "notes": ["Our DFT code projects the states on free atoms' orbitals, made orthogonal by Löwdin's method, and our own script averages over energy, so counts and shares are approximate.", "A shell's centre is the mean energy of the middle 80% of its filled states, over all its element's atoms, and its marks are the means around their 10% and 90% points. Its count includes its share of the bonds, so a formally empty shell has one too.", "Energies are from the Fermi level, and states are counted down to −12 eV, or −17 for V 3d, Cr 3d, Ge 4s and Ge 4p. A shell may have gaps between its marks, so its centre is a mean and needn't be a level. Weight in a distant band can pull a mark far out, and the centre too.", "Densities of states are of both spins, and are converged to about 5%, except beside narrow peaks and in dips. Those at the Fermi level are averaged over about 0.1 eV, so beside a steep edge they take in its tail.", "The rest of the states lies in shells that aren't named, such as most elements' outer s, or in no orbital, as between the atoms. Most metals' empty p shells aren't projected on, so their neighbours' counts and shares take in part of that weight.", "The remaining notes are on the crystal's structure and ground state.", "r²SCAN puts the magnetic metals Cr, Fe and Co too low in energy beside many of their compounds, so one that has been made can seem unstable, most of all where that element is among its competing phases.", "r²SCAN can give a metal moments that are too large, or that the real one lacks, and can choose the wrong order."], "values": {"filled_shells": {"V 3d": {"electrons_per_atom": 3.9, "centre_eV": -2.61, "lower_mark_eV": -5.0, "upper_mark_eV": -1.2}, "Cr 3d": {"electrons_per_atom": 5.4, "centre_eV": -2.16, "lower_mark_eV": -5.0, "upper_mark_eV": -0.6}, "Fe 3d": {"electrons_per_atom": 7.0, "centre_eV": -2.3, "lower_mark_eV": -4.2, "upper_mark_eV": -0.8}, "Ge 4s": {"electrons_per_atom": 1.3, "centre_eV": -10.47, "lower_mark_eV": -11.5, "upper_mark_eV": -6.6}, "Ge 4p": {"electrons_per_atom": 3.1, "centre_eV": -4.79, "lower_mark_eV": -6.5, "upper_mark_eV": -2.5}}, "states_at_the_fermi_level_per_eV_per_atom": 0.5, "mean_states_per_eV_per_atom_in_ranges_from_the_fermi_level": {"−1.5 to 0 eV": 0.72, "−0.3 to 0 eV": 0.41, "0 to 0.3 eV": 0.61, "0 to 1.5 eV": 1.1}, "shares_at_the_fermi_level_percent": {"Cr 3d": 41, "Fe 3d": 40, "V 3d": 12, "Ge 4p": 1, "the rest": 5}, "states_at_the_fermi_level_per_eV_per_atom_of_its_element": {"V 3d": 0.25, "Cr 3d": 0.83, "Fe 3d": 0.8, "Ge 4s": 0.001, "Ge 4p": 0.02}}, "structure": {"cell": {"a": 5.764}, "sites": [["V", "4a", 0, 0, 0], ["Cr", "4c", 0.25, 0.25, 0.25], ["Fe", "4d", 0.75, 0.75, 0.75], ["Ge", "4b", 0.5, 0.5, 0.5]], "relaxed_in": "r²SCAN", "starting_structure": "a calculated one from the Open Quantum Materials Database"}, "ground_state": {"method": "r²SCAN", "program": "our DFT code", "energy_above_hull_meV_per_atom": 146, "magnetic_order": "ferrimagnetic"}, "notes_on_the_results": {"notes": ["Within 1.5 eV of the Fermi level the density of states, per eV and atom and averaged over about 0.1 eV, is highest (2.25) at +0.90 eV. It stays above half of that from +0.63 to +1.08 eV. Within 1.5 eV of the Fermi level it is lowest (0.40) at −0.15 eV."]}, "run_times": {"this_property": ["Our DFT code, r²SCAN single point with density of states (4 atoms, 11×11×11 k-mesh, 20×20×20 k-mesh for the density of states, spin-polarised): 79 s on 4 vCPUs (Intel Xeon)."]}}